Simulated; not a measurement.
{"formula": "LaInTeO6", "space_group": "P-31c", "property": "quasiparticle band gap", "method": {"name": "G₀W₀ from r²SCAN, without phonons or spin–orbit coupling, but for the values that name the coupling", "program": "dft", "known_error": "In our tests on 25 oxides such as SnO₂, CaO and LaAlO₃, G₀W₀ from r²SCAN missed 12 measured band gaps by 0.4 eV on average, either way, and lay 0.3 above 13 edges of absorption."}, "notes": ["r²SCAN puts the empty f levels of La among the d levels and mixes the two, which GW on fixed orbitals can't undo. Where those states form the conduction bottom, the gap can come out too wide. In our tests on eleven such crystals, a start from HSE06 gave from 0.7 eV less to 0.5 more than one from r²SCAN, and 0.2 less in the median, where in other wide gaps it gives 0.2 to 0.5 more.", "For the gap with spin–orbit coupling, each band edge is moved as the coupling moves it in r²SCAN.", "Excitons absorb light below this gap: by some tens of meV in a covalent semiconductor, by up to several tenths of an eV in an oxide, and by 1 to 4 eV where molecular ions or separate groups, such as NO₂⁻ or VO₄³⁻, hold them.", "The DFT code gives the quasiparticle levels, and our own scripts extrapolate them in plane waves and k-points and interpolate them onto a denser mesh of k-points.", "Coordinates of k are in the reciprocal axes of the conventional cell."], "caution": "Some of these results are doubtful; see the notes after them.", "structure": {"cell": {"a": 5.41, "c": 10.24}, "sites": [["La", "2b", 0, 0, 0], ["In", "2c", "1/3", "2/3", 0.25], ["Te", "2d", "2/3", "1/3", 0.25], ["O", "12i", 0.0322, 0.381, 0.6424]], "relaxed_in": "r²SCAN", "starting_structure": "a calculated one from the Alexandria database"}, "values": {"band_gap_eV": 5.4, "gap_type": "indirect, but nearly direct", "valence_top_at": "near k = (0.34, 0.31, 0.46)", "conduction_bottom_at": "Γ", "least_direct_gap_eV": 5.45, "least_direct_gap_at": "Γ", "numerical_error_eV": 0.07, "quasiparticle_weight_at_valence_top": 0.77, "quasiparticle_weight_at_conduction_bottom": 0.83, "gap_between_the_same_states_in_r²SCAN_eV": 3.67, "gap_between_the_same_states_with_bare_exchange_eV": 13.1, "band_gap_with_spin_orbit_eV": 5.4, "least_direct_gap_with_spin_orbit_eV": 5.44}, "ground_state": {"method": "r²SCAN", "program": "dft", "energy_above_hull_meV_per_atom": 11, "band_gap_eV": 3.67, "band_gap_with_spin_orbit_eV": 3.68, "magnetic_order": "none"}, "notes_on_the_results": {"notes": ["Other k-points, in another valley or along a flat band, lie so near an edge in energy that whether the gap is direct is too close to tell. Taken at face value, the valence band is 0.01 eV lower at a point near k = (0.17, 0.17, 0.33) than at a point near k = (0.34, 0.31, 0.46).", "On 32 k-points, with the screening and the empty bands cut off at 100 eV, G₀W₀'s gap is an unconverged 5.13 eV. Extrapolating the mesh, from 12 and 32 points, changes that by −0.01 eV. Extrapolating the basis, by runs with harder PAW files and cutoffs of up to 260 eV on a coarser mesh, and by a remainder that is fitted to higher cutoffs in small cells, changes it by +0.27 eV. An edge lies between the mesh's points, where the correction is interpolated. The numerical error is about ±0.07 eV, mostly from the basis.", "Spin–orbit coupling changes r²SCAN's gap by under 0.02 eV."]}, "run_times": {"this_property": ["G₀W₀@r²SCAN quasiparticle energies with their ground state, 4 runs (18 atoms): from 18 s (4 k-points, 665 bands, 100 eV screening cutoff) to 70 s (4 k-points, 1,333 bands, 165 eV screening cutoff) on 4 vCPUs (Intel Xeon), summing to 3.1 min.", "G₀W₀@r²SCAN quasiparticle energies with their ground state, 2 runs (18 atoms): 41 s (32 k-points, 665 bands, 100 eV screening cutoff) and 45 s (4 k-points, 2,555 bands, 260 eV screening cutoff) on 16 vCPUs.", "r²SCAN single point with band energies, 2 runs (18 atoms, 48 k-points): 7 s (bands at 2 k-points) and 9 s (bands at 1 k-point) on 4 vCPUs (Intel Xeon).", "r²SCAN+SOC single point with band energies (18 atoms, 48 k-points, with a search for the band edges over many further k-points): 13 s on 16 vCPUs (AMD EPYC).", "Together these used 40 vCPU-minutes."]}}